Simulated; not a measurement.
{"formula": "Cs6CaS4", "space_group": "P6_3mc", "property": "lattice thermal conductivity", "of": {"temperature_K": 300}, "method": {"name": "the phonons' Boltzmann equation with three-phonon, four-phonon and isotope scattering, and wave-like tunnelling between branches, on forces from r²SCAN+rVV10", "program": "The DFT code, phono3py 4.13 and FourPhonon 1.3, with our own scripts for the force constants", "known_error": "In our test of r²SCAN near 300 K on 7 crystals with such strongly damped phonons, it was typically a factor of 1.4 from the measured value, and mostly too low."}, "notes": ["The crystal is taken as perfectly ordered, and any mixing of its elements on one kind of site, as in a solid solution, would usually lower the conductivity, and greatly if their masses differ widely.", "The conductivity is a mean over directions, for the perfect lattice as it is at 0 K, whether or not that survives to this temperature.", "The force constants were fitted to the forces in 64 randomly displaced supercells, with Born charges found by perturbation theory with r²SCAN.", "The strongest bonds set the cubic forces' share, which says little of a loosely held atom.", "The carriers' medians are weighted by the heat that each mode carries, and that of the free path needn't be the product of the other two. These medians follow whichever modes still carry the heat, so more scattering can raise them.", "Branches are counted from the lowest at each wavevector.", "The phonons' mesh has 343 wavevectors, and a listed mode's share of the heat is that of all its equivalent wavevectors together. The modes nearest Γ also stand for the longer waves that the mesh misses, so their shares, and those of the lowest frequencies, depend on the mesh.", "Tunnelling between branches is in the conductivity, and is left out of the shares of the heat and of the medians.", "An element's sites are numbered in the order in which the structure lists them.", "Wavevectors q are in the reciprocal axes of the conventional cell.", "The remaining notes are on the crystal's structure and ground state.", "The gap in r²SCAN+rVV10 is typically 20 to 30% too narrow, by our tests."], "caution": "Some of these results are doubtful; see the notes after them.", "values": {"conductivity_W_per_m_K": 0.47, "conductivity_by_axis_W_per_m_K": {"a": 0.48, "b": 0.48, "c": 0.45}, "isotopically_pure_conductivity_W_per_m_K": 0.47, "conductivity_in_100_nm_grains_W_per_m_K": 0.37, "conductivity_by_axis_within_one_100_nm_grain_W_per_m_K": {"a": 0.38, "b": 0.38, "c": 0.36}, "frequency_below_which_heat_is_carried_in_100_nm_grains_cm-1": {"50%": 20, "90%": 58}, "percent_of_heat_by_the_lowest_three_branches_in_100_nm_grains": 69, "lattice_thermal_diffusivity_mm2_per_s": 0.46, "isochoric_heat_capacity_MJ_per_m3_K": 1.03, "heat_carriers": {"median_free_path_nm": 28, "median_speed_km_per_s": 1.3, "median_lifetime_ps": 15, "percent_of_heat_capacity_that_carries_half_the_heat": 0.44}, "frequency_below_which_heat_is_carried_cm-1": {"50%": 16, "90%": 46}, "percent_of_heat_by_frequency_cm-1": {"0 to 10": 17, "10 to 20": 39, "20 to 30": 23, "30 to 40": 8, "40 to 50": 4, "50 to 60": 2, "60 to 70": 2, "70 to 80": 1, "over 80": 5}, "percent_of_heat_by_branch": {"1": 25, "2": 24, "3": 28, "4": 3, "5": 3, "6": 2, "7 to 66": 16}, "modes_that_carry_the_most_heat": [{"branch": 3, "at": "q = (1/7, 0, 0)", "equivalent_wavevectors": 6, "frequency_cm-1": 15, "speed_km_per_s": 2.8, "lifetime_ps": 33, "percent_of_heat": 9.9}, {"branch": 3, "at": "q = (1/7, 0, 1/7)", "equivalent_wavevectors": 12, "frequency_cm-1": 20, "speed_km_per_s": 2.3, "lifetime_ps": 15, "percent_of_heat": 6.0}, {"branch": 2, "at": "q = (1/7, 0, 0)", "equivalent_wavevectors": 6, "frequency_cm-1": 8, "speed_km_per_s": 1.5, "lifetime_ps": 66, "percent_of_heat": 5.4}, {"branch": 1, "at": "q = (1/7, 0, 1/7)", "equivalent_wavevectors": 12, "frequency_cm-1": 10, "speed_km_per_s": 1.2, "lifetime_ps": 47, "percent_of_heat": 5.3}, {"branch": 2, "at": "q = (1/7, 0, 1/7)", "equivalent_wavevectors": 12, "frequency_cm-1": 11, "speed_km_per_s": 1.3, "lifetime_ps": 32, "percent_of_heat": 4.3}, {"branch": 3, "at": "q = (0, 0, 1/7)", "equivalent_wavevectors": 2, "frequency_cm-1": 14, "speed_km_per_s": 2.4, "lifetime_ps": 42, "percent_of_heat": 4.1}, {"branch": 1, "at": "q = (1/7, 0, 0)", "equivalent_wavevectors": 6, "frequency_cm-1": 7, "speed_km_per_s": 1.4, "lifetime_ps": 51, "percent_of_heat": 4.0}, {"branch": 1, "at": "q = (1/7, 1/7, 1/7)", "equivalent_wavevectors": 12, "frequency_cm-1": 13, "speed_km_per_s": 1.2, "lifetime_ps": 27, "percent_of_heat": 2.4}], "heat_capacity_weighted_anharmonic_linewidth_percent_of_frequency": 4.7, "cubic_forces_at_classical_thermal_displacements_percent_of_harmonic": 27, "four_phonon_percent_of_heat_carrying_phonons_scattering": 12, "tunnelling_percent_of_conductivity": 23}, "structure": {"cell": {"a": 10.946, "c": 8.298}, "sites": [["Cs", "6c", 0.1455, 0.8545, 0], ["Cs", "6c", 0.4698, 0.5302, 0.3106], ["Ca", "2b", "1/3", "2/3", 0.7], ["S", "2b", "1/3", "2/3", 0.0263], ["S", "6c", 0.1961, 0.8039, 0.6002]], "relaxed_in": "r²SCAN+rVV10", "starting_structure": "a calculated one from the Alexandria database"}, "ground_state": {"method": "r²SCAN+rVV10", "program": "dft", "energy_above_hull_meV_per_atom": 3, "magnetic_order": "none"}, "notes_on_the_results": {"notes": ["The conductivity would be 12% higher without four-phonon scattering, and unchanged in the relaxation-time approximation.", "Our own correction for the longest sound waves, which phono3py's mesh samples poorly, gives 13% of the conductivity.", "The grains' walls are taken to scatter every phonon. The conductivity in grains includes 0.11 W/(m K) of tunnelling, which was calculated again with the walls' scattering added to the modes' widths. The values by axis within one grain include tunnelling.", "Tunnelling isn't calculated again for the mean values without four-phonon scattering and with one isotope of each element, but is held at 0.11 W/(m K).", "By the fitted force constants, the lowest optical mode at Γ is 33 cm⁻¹, with 94% of its kinetic energy on Cs (71% on Cs1 and 24% on Cs2); and the lowest mode of the waves that double the cell, at M, is 20 cm⁻¹, moving the atoms mostly perpendicular to c, with 83% of its kinetic energy on Cs (42% on Cs1 and 42% on Cs2) and 12% on S. Under 40 cm⁻¹ the fit can be off by tens of cm⁻¹, and can hide a weak instability. A mode can be low because its atoms are heavy, so these shares needn't show which atom is held most loosely.", "At 300 K its phonons are strongly damped. Heat then also shifts their frequencies, which is left out, and can change the value by a third or more.", "A separate calculation of its harmonic spectrum, by frozen waves, found no imaginary mode at its own wavevectors."]}, "run_times": {"this_property": ["Drawing of randomly displaced supercells: 2 s on 4 vCPUs (AMD EPYC).", "r²SCAN+rVV10 single point, 68 runs: from 15 s (66 atoms, 2 k-points) to 3.6 min (110 atoms, 2×2×2 k-mesh) on 16 vCPUs, summing to 53 min.", "r²SCAN DFPT permittivity and Born charges with their ground state (22 atoms, 36 k-points, further k-points of its own for the field's response): 39 s on 16 vCPUs (Intel Xeon).", "phono3py and FourPhonon, phonon Boltzmann transport with three-phonon scattering and randomly sampled four-phonon processes, after a fit of force constants to given forces (22 atoms, 343 three-phonon q-points): 2.8 min on 16 vCPUs (Intel Xeon).", "Together these used 15 vCPU-hours."]}}